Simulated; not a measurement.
{"formula": "CaEu2UN4", "space_group": "I4/mmm", "property": "band gap", "method": {"name": "HSE06, without phonons or spin–orbit coupling", "program": "dft", "known_error": "In our tests HSE06 and r²SCAN disagreed on which magnets are half-metals, as on Co₂MnSi and Co₂FeSi, and we have no test of one spin's gap against measurement."}, "notes": ["HSE06 exaggerates a metal's splitting of the spins, and can make a half-metal of one that really has no such gap, or no moments.", "The calculation keeps the crystal's symmetry, so it could miss a gap that needs orbitals or charges to order, or atoms to pair.", "The remaining notes are on the crystal's structure and ground state.", "r²SCAN can make the volume of a compound of divalent Eu 5% too small. It also binds trivalent Eu too weakly, by about 0.6 eV for each Eu atom beyond its usual error, in our test against measurement.", "A partly filled 5f shell has several states in r²SCAN, and a calculation can end in one that is up to 0.1 eV per atom above the lowest, with another gap and another ranking of the magnetic orders. In our tests, r²SCAN's volumes for metals with moments on uranium ran from 4% too small to 7% too large. In our tests against measurement, r²SCAN bound U₂N₃ too strongly, by 0.12 to 0.15 eV per atom, though it had UN's formation energy right.", "r²SCAN can give a metal moments that are too large, or that the real one lacks, and can choose the wrong order."], "caution": "Some of these results are doubtful; see the notes after them.", "values": {"band_gap_eV": 0.0, "gap_of_one_spin_eV": 2.19}, "structure": {"cell": {"a": 4.952, "c": 10.264}, "sites": [["Ca", "2a", 0, 0, 0], ["Eu", "4d", 0, 0.5, 0.25], ["U", "2b", 0, 0, 0.5], ["N", "4c", 0, 0.5, 0], ["N", "4e", 0, 0, 0.2956]], "relaxed_in": "r²SCAN", "starting_structure": "a calculated one, made by putting other elements into a structure from the Materials Project or the Crystallography Open Database and relaxing it with the learned potential PET-OMat"}, "ground_state": {"method": "r²SCAN", "program": "dft", "energy_above_hull_meV_per_atom": 23, "band_gap_eV": 0.0, "band_gap_with_spin_orbit_eV": 0.0, "magnetic_order": "ferromagnetic"}, "notes_on_the_results": {"notes": ["The bands touch, cross or nearly do, so any gap is under 0.05 eV.", "The band edges aren't followed once the gap has closed, so how far the bands overlap or have crossed is unknown.", "It is a half-metal in HSE06: the minority spin has a gap of 2.19 eV, with the Fermi level about 1.8 eV above the gap's lower edge.", "HSE06's state is the lower of two that were found with the d or f orbitals filled differently, by 59 meV per atom.", "In r²SCAN it is a half-metal too.", "The remaining notes are on the crystal's structure and ground state.", "The ground state's moments on uranium are the spins alone, without the orbital moments that spin–orbit coupling brings. The real moments on uranium, and their order, may be quite different, and in many such metals they vanish.", "Its Eu has a moment of about 6 μB, which marks it as trivalent, or nearly so. The real trivalent ion has no moment in its ground state, since its orbital moment, which is left out here, cancels its spin. r²SCAN also puts its one empty majority-spin 4f level at or just above the Fermi level, which closes any real gap or makes it far too narrow.", "r²SCAN puts europium's filled 4f states too high, which often closes a gap, and then makes its magnetic order unreliable. In that functional the crystal's electrons nearly fill whole bands, so the real one may well be a semiconductor. DFT can miss strong correlation in the 5f bands of uranium, so the real states at the Fermi level may be quite different."]}, "run_times": {"this_property": ["HSE06 single point with band energies, 2 runs (8 atoms, 147 k-points, bands at 11 k-points, spin-polarised): 6.0 to 78 min each on 16 vCPUs (Intel Xeon).", "PBEsol+U single point, 2 runs (8 atoms, 16 k-points, spin-polarised): 9 to 12 s each on 4 vCPUs (Intel Xeon).", "PBEsol+U search for the lowest filling of the orbitals (8 atoms, 16 k-points, spin-polarised, light settings): 85 s on 4 vCPUs (Intel Xeon).", "Together these used 22 vCPU-hours."]}}